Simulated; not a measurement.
{"formula": "CrPt9Sn2", "space_group": "P4/mmm", "property": "orbital make-up of the electronic states", "method": {"name": "r²SCAN, with Löwdin's projections of the states", "program": "our DFT code", "known_error": "In our tests on 61 crystals, our DFT code and VASP agreed within 0.05 eV on a centre and 1 point on a share nine times in ten, but another choice of orbitals often changes a share by 10 to 60% of itself, and typically moves a centre by 0.1 eV, or by 0.3 for an early metal's d and 0.7 for a metal's p."}, "notes": ["Our DFT code projects the states on free atoms' orbitals, made orthogonal by Löwdin's method, and our own script averages over energy, so counts and shares are approximate.", "A shell's centre is the mean energy of the middle 80% of its filled states, over all its element's atoms, and its marks are the means around their 10% and 90% points. Its count includes its share of the bonds, so a formally empty shell has one too.", "Energies are from the Fermi level, and states are counted down to −12 eV, or −17 for Cr 3d, Sn 5s and Sn 5p. A shell may have gaps between its marks, so its centre is a mean and needn't be a level. Weight in a distant band can pull a mark far out, and the centre too.", "Densities of states are of both spins, and are converged to about 5%, except beside narrow peaks and in dips. Those at the Fermi level are averaged over about 0.1 eV, so beside a steep edge they take in its tail.", "The rest of the states lies in shells that aren't named, such as most elements' outer s, or in no orbital, as between the atoms. Most metals' empty p shells aren't projected on, so their neighbours' counts and shares take in part of that weight.", "These states are calculated without spin–orbit coupling, which would split Pt 5d and Sn 5p.", "The remaining notes are on the crystal's structure and ground state.", "r²SCAN puts the magnetic metals Cr, Fe and Co too low in energy beside many of their compounds, so one that has been made can seem unstable, most of all where that element is among its competing phases.", "r²SCAN can give a metal moments that are too large, or that the real one lacks, and can choose the wrong order."], "values": {"filled_shells": {"Cr 3d": {"electrons_per_atom": 4.9, "centre_eV": -1.96, "lower_mark_eV": -5.1, "upper_mark_eV": -0.2}, "Pt 5d": {"electrons_per_atom": 9.0, "centre_eV": -3.48, "lower_mark_eV": -5.9, "upper_mark_eV": -1.1}, "Sn 5s": {"electrons_per_atom": 1.4, "centre_eV": -8.29, "lower_mark_eV": -10.8, "upper_mark_eV": -1.3}, "Sn 5p": {"electrons_per_atom": 2.5, "centre_eV": -5.36, "lower_mark_eV": -7.8, "upper_mark_eV": -1.9}}, "states_at_the_fermi_level_per_eV_per_atom": 0.94, "mean_states_per_eV_per_atom_in_ranges_from_the_fermi_level": {"−1.5 to 0 eV": 0.85, "−0.3 to 0 eV": 0.94, "0 to 0.3 eV": 0.68, "0 to 1.5 eV": 0.4}, "shares_at_the_fermi_level_percent": {"Pt 5d": 66, "Cr 3d": 25, "Sn 5p": 2, "Sn 5s": 1, "the rest": 5}, "states_at_the_fermi_level_per_eV_per_atom_of_its_element": {"Cr 3d": 2.81, "Pt 5d": 0.82, "Sn 5s": 0.069, "Sn 5p": 0.14}}, "structure": {"cell": {"a": 3.98, "c": 11.984}, "sites": [["Cr", "1a", 0, 0, 0], ["Pt", "1c", 0.5, 0.5, 0], ["Pt", "2e", 0, 0.5, 0.5], ["Pt", "2h", 0.5, 0.5, 0.3309], ["Pt", "4i", 0, 0.5, 0.1594], ["Sn", "2g", 0, 0, 0.3277]], "relaxed_in": "r²SCAN", "starting_structure": "a calculated one from the Alexandria database"}, "ground_state": {"method": "r²SCAN", "program": "our DFT code", "energy_above_hull_meV_per_atom": 22, "magnetic_order": "ferromagnetic"}, "notes_on_the_results": {"notes": ["Within 1.5 eV of the Fermi level the density of states, per eV and atom and averaged over about 0.1 eV, is highest (1.21) at −1.35 eV. Within 1.5 eV of the Fermi level it is lowest (0.16) at +0.60 eV."]}, "run_times": {"this_property": ["Our DFT code, r²SCAN single point with density of states, 2 runs (12 atoms, 1,734-point k-mesh for the density of states, spin-polarised): 45 s (243 k-points) and 1.7 min (980 k-points) on 16 vCPUs (AMD EPYC)."]}}